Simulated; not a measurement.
{"formula": "Tb2Ru2O7", "space_group": "Fd-3m", "property": "refractive index and optical absorption", "method": {"name": "r²SCAN by independent particles, moved to HSE06's gap, without excitons, local fields, phonons or spin–orbit coupling", "program": "our DFT code", "known_error": "We have no test on magnets or with 4f electrons held in the core, and in our tests on 54 other crystals with direct gaps over 1.2 eV, it missed the refractive index measured below the gap by 3% on average."}, "notes": ["The onsets share the error of HSE06's gap. In our one test on a magnet of a 4d or 5d metal HSE06's gap was about 2 eV wider than the measured one, and in 44 magnetic insulators of 3d metals it missed by 0.7 eV on average.", "The remaining notes are on the crystal's structure and ground state.", "Tb is calculated as trivalent, with its 4f electrons held in the core, so their moment and levels are left out. Its PAW file is pslibrary's, regenerated with an added f projector that was set by agreement with VASP.", "Tb's filled 4f level can really lie above the anions' bands, and narrow the gap greatly.", "r²SCAN can choose the wrong magnetic order, or give one to a crystal that really has none."], "caution": "Some of these results are doubtful; see the notes after them.", "values": {"refractive_index_at_long_wavelengths": 2.58, "electronic_permittivity": 6.67, "refractive_index_at_589_nm": 2.94, "abbe_number": null, "onset_of_direct_absorption_at_1_per_μm_eV": 1.85, "onset_above_band_gap_eV": 0.28, "onset_of_direct_absorption_at_10_per_μm_eV": 2.03, "direct_absorption_at_589_nm_per_μm": 10, "efficiency_of_an_ideal_solar_cell_0.5_μm_thick_by_direct_absorption_percent": 21.4}, "structure": {"origin_choice": 2, "cell": {"a": 10.173}, "sites": [["Tb", "16c", 0, 0, 0], ["Ru", "16d", 0.5, 0.5, 0.5], ["O", "8a", 0.125, 0.125, 0.125], ["O", "48f", 0.4143, 0.125, 0.125]], "relaxed_in": "r²SCAN", "starting_structure": "a calculated one from the Materials Project"}, "ground_state": {"method": "r²SCAN", "program": "our DFT code", "energy_above_hull_meV_per_atom": 0, "magnetic_order_without_4f_moments": "antiferromagnetic", "kind_of_order_is_decided_in_this_method": false}, "notes_on_the_results": {"notes": ["Every transition is moved up by 1.44 eV, which makes the least direct gap 1.78 eV, as in HSE06. The band gap in HSE06 is 1.57 eV, and without phonons nothing is absorbed between the two.", "The transition across r²SCAN's least direct gap is forbidden or nearly so: its Kane energy 2|p|²/m is under 0.01 eV. The first transition at that point whose mean Kane energy is 1 eV or more lies 2.81 eV higher.", "Some polarisation reaches 1 per μm at 1.83 eV, and at 2.07 eV all of them do, a spread of 0.24 eV.", "Up to 9 eV, the mean ε₂, smoothed, has 6 peaks, of which the lowest in energy and the most prominent are 2.9 at 2.2 eV, 4.4 at 3.5 eV, 6.2 at 4.7 eV and 5.3 at 7.3 eV.", "Light of 589 nm lies above the direct gap, so the index there is the real part of a complex one, which we haven't tested and which can change fast with the wavelength. The mean index doesn't rise from 656 nm to 486, where it is 3.03 and 2.76, so it has no Abbe number.", "Sunlight (AM1.5G) offers 26.6 mA/cm² above the band gap of 1.57 eV, of which a film 500 nm thick on a mirror, with no reflection at its front, absorbs 18.4 by direct transitions. With only the radiative loss of a perfect absorber with that gap, a film's efficiency would be 21.4%. That is as uncertain as the absorption near the edge.", "The shift exceeds the gap that it corrects, so the strength of the absorption near the edge is uncertain. Where that absorption is strong, the index is uncertain too, even at long wavelengths. In a magnet one shift for all transitions is crude, and those within an ion's own shell, which colour many such crystals, are missing. Its magnetic order, with its orbitals, has less symmetry than the given structure, and so adds to any difference between polarisations. Domains, or warmth, would average that part out. The 4f electrons of Tb are held in the core, so every transition from or to them is missing, and the real crystal can absorb light below these onsets.", "The order of its spins splits polarisations that the given structure makes alike, so the spread of the onsets is unsure, and the birefringence may owe something to that order.", "HSE06 can hold up moments and open a false gap in a compound of a 4d or 5d metal that is really a metal, as many ruthenates and molybdates are.", "The remaining notes are on the crystal's structure and ground state.", "The magnetic order is undecided, since the states that were compared may fill their orbitals differently.", "In its magnetic order, a distortion shifts atoms by up to 0.02 Å, which is averaged out in the structure that is given.", "Without a U, the gap in r²SCAN of a compound with moments on an open d shell can be several times too narrow.", "The ground state leaves out spin–orbit coupling, which is strong on Ru, and can change or remove the moments, and with them the order and any gap."]}, "run_times": {"this_property": ["Our DFT code, HSE06 single point with band energies (44 atoms, 18 k-points, bands at 4 k-points, spin-polarised): 11 min on 32 vCPUs (AMD EPYC).", "Our DFT code, r²SCAN single point with independent-particle optics, 2 runs (44 atoms, 72 k-points, spin-polarised): 2.5 min (1 k-point for the optics, 130 empty bands) and 55 min (199 empty bands) on 16 vCPUs (AMD EPYC).", "Together these used 21 vCPU-hours."]}}